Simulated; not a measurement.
{"formula": "Cs3BiSe3", "space_group": "P2_13", "property": "spin–orbit splittings at the band edges", "method": {"name": "r²SCAN with spin–orbit coupling", "program": "dft", "known_error": "In our tests on 11 semiconductors with no atom heavier than tellurium, r²SCAN's split-off energies were typically 5% under the measured ones (in Carrier and Wei, arXiv:cond-mat/0403409), while its gaps are usually too narrow, and its spin splittings have had only one test against measurement (Sakano et al., arXiv:1205.3005)."}, "notes": ["The bands, and so the gap, were made self-consistent with spin–orbit coupling, with no atom moved.", "Coordinates of k are in the reciprocal axes of the conventional cell.", "The remaining notes are on the crystal's structure and ground state.", "Without spin–orbit coupling, the gap in r²SCAN+rVV10 of a compound of Pb, Bi or Po can be far wider than the real one, as it is in PbTe and Bi₂Te₃.", "With spin–orbit coupling a gap in r²SCAN+rVV10 is usually too narrow, so it needn't be nearer the real one than the gap without."], "caution": "The crystal's structure or ground state is in some doubt; see the notes after the results.", "structure": {"cell": {"a": 10.538}, "sites": [["Cs", "4a", 0.0674, 0.0674, 0.0674], ["Cs", "4a", 0.3126, 0.3126, 0.3126], ["Cs", "4a", 0.8239, 0.8239, 0.8239], ["Bi", "4a", 0.5322, 0.5322, 0.5322], ["Se", "12b", 0.0028, 0.2077, 0.3915]], "relaxed_in": "r²SCAN+rVV10", "starting_structure": "a calculated one from the Materials Project"}, "values": {"r²SCAN_gap_without_the_coupling_eV": 2.36, "r²SCAN_gap_with_the_coupling_eV": 2.1, "valence_top_at": "near k = (0.25, 0, 0)", "conduction_bottom_at": "near k = (0.42, 0, 0)", "valence_spin_splitting_meV": 4, "conduction_spin_splitting_meV": 16, "conduction_spin_splitting_coefficient_α_eV_Å": 0.17}, "ground_state": {"method": "r²SCAN+rVV10", "program": "dft", "energy_above_hull_meV_per_atom": 0, "magnetic_order": "none"}, "notes_on_the_results": {"notes": ["Without the coupling, neither edge is a threefold level that lies clear of the other bands, so no split-off energy is given.", "Spins at the valence edge: the band's two branches lie 3.9 meV apart. The edge lies 0.149 Å⁻¹ from Γ, where time reversal makes them meet, and 20 meV higher than the band there. That is more than the splitting, so the edge has been moved by something else, and no linear coefficient describes it.", "Spins at the conduction edge: the band's two branches lie 16 meV apart. The edge lies 0.050 Å⁻¹ from X, where time reversal makes them meet, and 4.0 meV lower than the band there. Near X they part by 2αk, with a linear coefficient α of 0.17 eV Å along [1 0 0] and next to nothing across it. The spins keep mostly to one axis, along [1 0 0]. Their component along it makes up 100% of their squared length, with each direction of k weighted by its splitting squared. The points that are equivalent to it, or nearly, have other axes, and over them all the share is 33%. Rashba's pattern makes up 0% of the spins' squared length, with the same weights.", "The remaining notes are on the crystal's structure and ground state.", "The ground state's band edges weren't searched for again with spin–orbit coupling, so its gap with that may be too wide."]}, "run_times": {"this_property": ["r²SCAN single point, 2 runs (28 atoms): 24 s (3×3×3 k-mesh) and 32 s (32 k-points) on 4 vCPUs (AMD EPYC).", "r²SCAN single point with band energies, 3 runs (28 atoms, 3×3×3 k-mesh): from 16 s (bands at 7 k-points) to 39 s (bands at 19 k-points) on 16 vCPUs (AMD EPYC), summing to 83 s.", "r²SCAN+SOC single point with band energies (28 atoms, 3×3×3 k-mesh, with a search for the band edges over many further k-points): 4.1 min on 16 vCPUs (AMD EPYC).", "Together these used 92 vCPU-minutes."]}}